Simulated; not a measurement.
{"formula": "SrBe2AsP", "space_group": "I4mm", "property": "band gap", "method": {"name": "HSE06, without phonons or spin–orbit coupling, but for the values that name the coupling", "program": "dft", "known_error": "In our tests on 150 semiconductors to which it gave 1 to 4 eV, HSE06 missed the measured gap by 0.3 eV on average, and was up to about 1 eV too narrow in ionic ones."}, "notes": ["In our tests on 16 gaps under 4 eV, HSE06 with the coupling was 0.2 eV narrower than measured on average, and it can be 1 eV narrower in an ionic crystal.", "Coordinates of k are in the reciprocal axes of the conventional cell."], "structure": {"cell": {"a": 3.732, "c": 12.677}, "sites": [["Sr", "2a", 0, 0, 0], ["Be", "4b", 0, 0.5, 0.2431], ["As", "2a", 0, 0, 0.3499], ["P", "2a", 0, 0, 0.6447]], "relaxed_in": "r²SCAN", "starting_structure": "a calculated one from the Open Quantum Materials Database"}, "values": {"band_gap_eV": 1.26, "gap_type": "indirect", "valence_top_at": "Γ", "conduction_bottom_at": "zone-boundary point k = (0, 0, 1)", "least_direct_gap_eV": 1.39, "least_direct_gap_at": "Γ", "band_gap_with_spin_orbit_eV": 1.18}, "ground_state": {"method": "r²SCAN", "program": "dft", "energy_above_hull_meV_per_atom": 4, "band_gap_eV": 0.94, "magnetic_order": "none"}, "notes_on_the_results": {"notes": ["The gap with spin–orbit coupling is HSE06's, less the 0.08 eV that the coupling takes from the gap in r²SCAN on this structure."]}, "run_times": {"this_property": ["HSE06 single point with band energies (5 atoms, 147 k-points, bands at 3 k-points): 15 s on 16 vCPUs (Intel Xeon).", "r²SCAN+SOC single point with band energies (5 atoms, 147 k-points, with a search for the band edges over many further k-points): 20 s on 16 vCPUs (Intel Xeon).", "Together these used 9.3 vCPU-minutes.", "Of these, the runs added for a study of the band edges with spin–orbit coupling (methods run: r²SCAN+SOC) used 5.3 vCPU-minutes.", "A calculation may also rest on runs that weren't added for it."]}}